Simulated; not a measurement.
{"formula": "SrAg2PuCl8", "space_group": "P-1", "property": "effective masses", "method": {"name": "r²SCAN+rVV10 without spin–orbit coupling or phonons, as the bare bands' conductivity masses, averaged over each edge's carriers at 300 K", "program": "The DFT code and BoltzTraP2 26.3.1"}, "notes": ["A carrier's mass is the harmonic mean over directions.", "The distance to the next band is the least at one k-point, among the states within 0.1 eV of the edge.", "The moments are held in their order, which a real crystal may have lost at 300 K. Another order, even of nearly the same energy, can halve or double a heavy mass.", "Values are capped at 50 mₑ. A heavier mass is only rough, and the interpolation's noise can make it far too light.", "In reality an actinide's 5f bands are much changed by spin–orbit coupling and by correlation, which are left out, so the figures for any edge that is made of them are only a rough guide.", "The remaining notes are on the crystal's structure and ground state.", "A partly filled 5f shell has several states in r²SCAN, and a calculation can end in one that is up to 0.1 eV per atom above the lowest, with another gap and another ranking of the magnetic orders.", "r²SCAN puts the filled 5f levels of plutonium too high and the empty ones too low, so the real gap may be much wider than r²SCAN's, as it was by 1.5 to 2 eV in our tests of three dioxides.", "r²SCAN+rVV10 can choose the wrong magnetic order, or give one to a crystal that really has none."], "caution": "Some of these results are doubtful; see the notes after them.", "values": {"electron_mass_mₑ": "over 50", "electron_masses_by_direction_mₑ": {"at 6° from [111]": 33, "at 11° from [01−1]": "over 50", "at 20° from [1−10]": "over 50"}, "electron_density_of_states_mass_mₑ": 18, "effective_density_of_conduction_states_at_300_K_per_cm3": 2e+21, "distance_to_the_next_conduction_band_of_its_spin_eV": 0.1, "hole_mass_mₑ": 3.9, "hole_masses_by_direction_mₑ": {"along c": 1.5, "at 7° from the normal to the bc plane": 13, "at 7° from b": "over 50"}, "hole_density_of_states_mass_mₑ": 8.0, "effective_density_of_valence_states_at_300_K_per_cm3": 5.7e+20, "distance_to_the_next_valence_band_of_its_spin_eV": 0.01}, "structure": {"cell": {"a": 6.144, "b": 6.343, "c": 8.405, "alpha": 90.11, "beta": 90.33, "gamma": 91.51}, "sites": [["Ag", "2i", 0.4948, 0.4972, 0.7559], ["Sr", "1a", 0, 0, 0], ["Pu", "1b", 0, 0, 0.5], ["Cl", "2i", 0.2366, 0.8398, 0.2729], ["Cl", "2i", 0.2407, 0.8445, 0.7286], ["Cl", "2i", 0.2618, 0.333, 0.5014], ["Cl", "2i", 0.2662, 0.361, 0.0033]], "relaxed_in": "r²SCAN+rVV10", "starting_structure": "a calculated one from the Alexandria database"}, "ground_state": {"method": "r²SCAN+rVV10", "program": "dft", "energy_above_hull_meV_per_atom": 56, "magnetic_order": "antiferromagnetic", "kind_of_order_is_decided_in_this_method": false}, "notes_on_the_results": {"notes": ["Electrons: 33.2 mₑ at 6° from [111], 280 at 11° from [01−1] and 800 at 20° from [1−10], with a harmonic mean of 86. Their density-of-states mass, with all bands and valleys, is 18.4 mₑ. At the edge's own wavevector, the next band of its spin lies 0.12 eV higher. Among the states within 0.1 eV of the edge, that vertical distance falls to about 0.10 eV.", "Holes: 1.47 mₑ along c, 13.3 at 7° from the normal to the bc plane and 97 at 7° from b, with a harmonic mean of 3.91. Their density-of-states mass, with all bands and valleys, is 7.98 mₑ. At the edge's own wavevector, the next band of its spin lies 0.16 eV lower. Among the states within 0.1 eV of the edge, that vertical distance falls to about 0.01 eV.", "The gap of these bands, 0.43 eV, is well under HSE06's, 1.20, so their edges may be other states than the real ones, or have other shapes.", "The magnetic cell is twice as large as the crystal's primitive cell. That folds the bands, so the next band can be the same one, brought from another wavevector.", "The remaining notes are on the crystal's structure and ground state.", "The crystal's structure is within 0.1 Å of space group P2/m.", "The ground state's moments on plutonium are the spins alone, without the orbital moments that spin–orbit coupling brings. The real moments on plutonium, and their order, may be quite different, or they may vanish.", "The magnetic order is undecided, since the lowest states are too close to rank with confidence.", "The gap depends on the order: in r²SCAN+rVV10 and on the same k-points, another state, with a net moment of 4.0 μB per formula unit, has a gap that is 0.09 eV narrower."], "on_the_method": {"known_error": "We have no test on magnets or on bands as narrow as its electrons' and holes', whose masses depend strongly on the functional, and whose real carriers often hop as small polarons."}}, "run_times": {"this_property": ["r²SCAN+rVV10 single point with band energies, 9 runs (24 atoms, 54 k-points, spin-polarised): from 3.2 min (bands at 43 k-points) to 9.8 min (bands at 149 k-points) on 16 vCPUs (Intel Xeon), summing to 54 min.", "BoltzTraP2, band interpolation and Boltzmann transport (24 atoms, 16 bands, 579 irreducible k-points): 6 s on 4 vCPUs (Intel Xeon).", "Together these used 14 vCPU-hours."]}}